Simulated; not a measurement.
{"formula": "Ba12Pt2Au5", "space_group": "C2/m", "property": "Mössbauer parameters", "of": {"nucleus": "197Au"}, "method": {"name": "r²SCAN", "program": "dft", "known_error": "Those of linear gold(I) were 11 to 38% too small, and those of square-planar gold(III) up to 1.9 mm/s off, most of all where the measured one is near zero. These runs use the DFT code's usual PAW data, as the ground state did."}, "notes": ["The hyperfine field rests on the calculated magnetic order, leaves out its orbital and dipolar parts, which can be as large, and isn't given as a value. It has hardly been tested at this nucleus, and may be several times off.", "Spin–orbit coupling is left out, which can move the gradients at and beside Pt and Au. In our tests it moved some heavy elements' by next to nothing, and Bi's in Bi₂Se₃ by over half.", "The gradients are those of the magnetic state, whose order, uneven filling of the orbitals or slight distortion can give a site a gradient or an asymmetry that the structure's symmetry forbids.", "The line was fitted to shifts from −1.47 to +2.45 mm/s, so one outside that range may be further off."], "caution": "The crystal's structure or ground state is in some doubt; see the notes after the results.", "values": {"sites": {"Au1": {"isomer_shift_mm_per_s": null, "quadrupole_splitting_mm_per_s": -3.39, "Vzz_1e21_V_per_m2": -31.6, "asymmetry": 0.28, "Vzz_axis": "at 88° to its shortest bond (to Ba)", "contact_hyperfine_field_T": null}, "Au2": {"isomer_shift_mm_per_s": null, "quadrupole_splitting_mm_per_s": -1.25, "Vzz_1e21_V_per_m2": -11.3, "asymmetry": 0.48, "Vzz_axis": "at 87° to its shortest bond (to Ba)", "contact_hyperfine_field_T": null}, "Au3": {"isomer_shift_mm_per_s": null, "quadrupole_splitting_mm_per_s": -1.23, "Vzz_1e21_V_per_m2": -11.5, "asymmetry": 0.2, "Vzz_axis": "at 83° to its shortest bond (to Ba)", "contact_hyperfine_field_T": null}}}, "structure": {"cell": {"a": 16.97, "b": 9.015, "c": 11.574, "beta": 107.44}, "sites": [["Ba", "4i", 0.0516, 0, 0.8356], ["Ba", "4i", 0.4667, 0, 0.1667], ["Ba", "8j", 0.1333, 0.2459, 0.515], ["Ba", "8j", 0.184, 0.2546, 0.1464], ["Pt", "4g", 0, 0.2465, 0], ["Au", "2c", 0, 0, 0.5], ["Au", "4i", 0.2583, 0, 0.0144], ["Au", "4i", 0.2954, 0, 0.6316]], "relaxed_in": "r²SCAN", "starting_structure": "a calculated one from the Alexandria database"}, "ground_state": {"method": "r²SCAN", "program": "dft", "energy_above_hull_meV_per_atom": 45, "magnetic_order": "ferromagnetic", "kind_of_order_is_decided_in_this_method": false}, "notes_on_the_results": {"notes": ["The parameters are for atoms at rest. Velocities are for the γ ray of 77.3 keV. The splitting has the sign of eQVzz, for the ground level's tabulated quadrupole moment Q of +547 mb (Stone, IAEA, INDC(NDS)-0833, 2021). A site's number counts its element's sites in the structure's order.", "At Au1 the isomer shift comes out as +8.75 mm/s.", "At Au1 the calculation gives a contact hyperfine field of +4.4 T, counted as positive along the crystal's net spin moment.", "At Au2 the isomer shift comes out as +8.58 mm/s.", "At Au2 the calculation gives a contact hyperfine field of +21.1 T, counted as positive along the crystal's net spin moment.", "At Au3 the isomer shift comes out as +7.76 mm/s.", "At Au3 the calculation gives a contact hyperfine field of −1.1 T, counted as positive along the crystal's net spin moment.", "The isomer shift is against a source in Pt, from the density at the nucleus by a straight line that is fitted to the measured shifts of 12 sites. It misses those by nearly a fifth of their range, so the shift isn't given as a value.", "The remaining notes are on the crystal's structure and ground state.", "The magnetic order is undecided, since no order with opposed spins was tried. DFT often gives a metal weak moments that the real one lacks, so this one's may not be real."]}, "run_times": {"this_property": ["r²SCAN single point with electric field gradients (19 atoms, 245 k-points, spin-polarised): 8.3 min on 16 vCPUs (Intel Xeon).", "r²SCAN single point with electric field gradients on a coarser k-mesh as a check (19 atoms, 120 k-points, spin-polarised): 7.4 min on 16 vCPUs (Intel Xeon).", "Together these used 4.2 vCPU-hours."]}}